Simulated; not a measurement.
{"formula": "Ca2GeS3", "space_group": "Immm", "property": "Bader charges", "method": {"name": "r²SCAN, with Bader's analysis of the density", "program": "our DFT code", "known_error": "In our tests on over 100 crystals, our DFT code's and VASP's mean charges of an element differed by 0.01 e in the median, and by about 0.3 e at most, in perchlorates, where our DFT code's match a calculation with all the electrons."}, "notes": ["A Bader charge is not an oxidation state: in a salt it's usually smaller, and in an alloy it also counts how the atoms share the space.", "Our own script averages the atoms' charges, and gives any maximum of the density on a bond between two like atoms of a non-metal or metalloid to those atoms.", "The remaining notes are on the crystal's structure and ground state.", "The gap in r²SCAN is typically 20 to 30% too narrow, by our tests."], "values": {"mean_charges_e": {"Ca": 1.51, "Ge": 0.9, "S": -1.31}, "mean_basin_volumes_Å3": {"Ca": 13.1, "Ge": 17.8, "S": 29.8}}, "structure": {"cell": {"a": 3.977, "b": 5.61, "c": 11.949}, "sites": [["Ca", "4i", 0, 0, 0.3341], ["Ge", "2a", 0, 0, 0], ["S", "2d", 0.5, 0, 0.5], ["S", "4j", 0.5, 0, 0.1624]], "relaxed_in": "r²SCAN", "starting_structure": "a calculated one from the Alexandria database"}, "ground_state": {"method": "r²SCAN", "program": "our DFT code", "energy_above_hull_meV_per_atom": 107, "magnetic_order": "none"}, "run_times": {"this_property": ["Our DFT code, r²SCAN single point with Bader charges (6 atoms, 320 k-points): 9 s on 4 vCPUs (AMD EPYC)."]}}